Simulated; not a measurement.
{"formula": "YIrPdGe2", "space_group": "I-4m2", "property": "Mössbauer parameters", "of": {"nucleus": "193Ir"}, "method": {"name": "r²SCAN", "program": "dft", "known_error": "These runs use's own PAW data, which differ from the ground state's."}, "notes": ["Spin–orbit coupling is left out, which can move the gradients at and beside Ir. In our tests it moved some heavy elements' by next to nothing, and Bi's in Bi₂Se₃ by over half."], "structure": {"cell": {"a": 4.167, "c": 10.273}, "sites": [["Y", "2a", 0, 0, 0], ["Ir", "2c", 0, 0.5, 0.25], ["Pd", "2d", 0, 0.5, 0.75], ["Ge", "4e", 0, 0, 0.3805]], "relaxed_in": "r²SCAN", "starting_structure": "a calculated one from the Alexandria database"}, "values": {"sites": {"Ir": {"isomer_shift_mm_per_s": -0.63, "quadrupole_splitting_mm_per_s": -1.56, "Vzz_1e21_V_per_m2": -10.1, "asymmetry": 0, "Vzz_axis": "along c"}}}, "ground_state": {"method": "r²SCAN", "program": "dft", "energy_above_hull_meV_per_atom": 68, "magnetic_order": "none"}, "notes_on_the_results": {"notes": ["The parameters are for atoms at rest. Velocities are for the γ ray of 73 keV. The splitting has the sign of eQVzz, for the ground level's tabulated quadrupole moment Q of +751 mb (Stone, IAEA, INDC(NDS)-0833, 2021).", "By Löwdin's projections in the DFT code, Ir's d orbitals hold 8.15 electrons, and dxy + dx²−y² − (dxz + dyz)/2 − dz² is −0.08, with z along the axis of Vzz. These counts move charge from anions to cations, so they compare only between sites with like neighbours, and to about 0.03 electron. A positive imbalance makes Vzz more positive, but uneven p orbitals, which aren't counted, often outweigh it.", "The isomer shift is against Ir metal, from the density at the nucleus by a straight line that is fitted to the measured shifts of 7 sites. So few sites make the known error itself unsure, and five of them are complex ions, which we calculated in salts of our own choice."]}, "run_times": {"this_property": ["r²SCAN single point with electric field gradients (5 atoms, 4,608 k-points): 76 s on 4 vCPUs (Intel Xeon).", "r²SCAN single point with electric field gradients on a coarser k-mesh as a check (5 atoms, 2,025 k-points): 19 s on 4 vCPUs (Intel Xeon).", "r²SCAN single point (5 atoms, 972 k-points): 16 s on 4 vCPUs (AMD EPYC).", "Together these used 7.4 vCPU-minutes."]}}